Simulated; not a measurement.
{"formula": "Mn3Ir", "space_group": "Pmmn", "property": "relaxed structure and formation energy", "method": {"name": "r²SCAN", "program": "dft", "known_error": "On magnetic metals in our tests, it missed measured formation enthalpies by 0.08 eV per atom and volumes by 2% on average. Its competing phases and elements may have used any of our builds. Put on one zero, their energies agreed within 0.13 meV per atom in nine of ten, but about one magnetic run in fifty ended in another state."}, "notes": ["A learned potential took the relaxation's first steps, and DFT finished it. No distortion of lower symmetry was looked for, except any that an order of spins or orbitals brings, so the crystal may be unstable against one.", "In our tests the cohesive energies of 22 transition metals missed by 0.4 eV per atom on average, and a compound carries its elements' errors in proportion.", "The states at the Fermi level are averaged over about 0.1 eV.", "A label such as Mn1 counts that element's sites, in the structure's order.", "The formation energy is relative to antiferromagnetic δ-Mn (lower in r²SCAN than its usual form) and fcc Ir.", "r²SCAN can give a metal moments that are too large, or that the real one lacks, and can choose the wrong order.", "r²SCAN's large moments on Mn made several metals' volumes over 5% too large in our tests."], "caution": "Some of these results are doubtful; see the notes after them.", "values": {"formation_energy_eV_per_atom": -0.342, "energy_above_hull_meV_per_atom": 21, "cohesive_energy_eV_per_atom": 4.55, "band_gap_eV": 0.0, "states_at_fermi_level_per_eV_per_atom": 0.55, "unenhanced_sommerfeld_coefficient_mJ_per_K2_per_mol_of_atoms": 1.29, "density_g_per_cm3": 10.45, "volume_Å3_per_atom": 14.18, "magnetic_order": "ferrimagnetic", "kind_of_order_is_decided_in_this_method": true, "net_moment_μB_per_formula_unit": 3.91, "formation_energy_with_spin_orbit_eV_per_atom": -0.339, "band_gap_with_spin_orbit_eV": 0.0, "states_at_fermi_level_with_spin_orbit_per_eV_per_atom": 0.55, "dimensions_of_bonding": 3, "is_polar": false, "nearest_neighbours_Å": {"Mn–Mn": 2.62, "Mn–Ir": 2.67}, "neighbours": {"Mn1": "8 Mn (2 at 2.62, 4 at 2.70 and 2 at 2.82 Å) and 4 Ir (2 at 2.74 and 2 at 2.75 Å) [anticuboctahedron]", "Mn2": "8 Mn at 2.62 to 2.82 Å and 4 Ir (3 at 2.67 and 1 at 2.75 Å) [anticuboctahedron]", "Ir": "12 Mn (6 at 2.67, 2 at 2.74 and 4 at 2.75 Å) [anticuboctahedron]"}, "shortest_distances_of_other_pairs_Å": {"Ir–Ir": 3.95}, "lowest_mixture_of_other_formulas": [{"formula": "Mn5Ir", "space_group": "Cmmm", "share_of_atoms": 0.5, "formation_energy_eV_per_atom": -0.23, "structure_is_from": "Alexandria"}, {"formula": "Mn2Ir", "space_group": "Cmmm", "share_of_atoms": 0.5, "formation_energy_eV_per_atom": -0.42, "structure_is_from": "our own calculations"}], "energy_above_that_mixture_meV_per_atom": -17}, "measured": ["Measured on IrMn3 (L12 (AuCu3 type), Pm-3m): band gap 0 eV (metallic, no gap).", "Measured on IrMn3 (L12 (AuCu3 type), Pm-3m): density 11070 kg/m³.", "Measured on IrMn3 (L12 (AuCu3 type), Pm-3m): density 11070 kg/m³, or 11.07 g/cm³."], "structure": {"origin_choice": 2, "cell": {"a": 4.406, "b": 5.495, "c": 4.686}, "sites": [["Mn", "2a", 0.25, 0.25, 0.1562], ["Mn", "4e", 0.25, 0.5022, 0.6808], ["Ir", "2b", 0.25, 0.75, 0.1906]], "relaxed_in": "r²SCAN", "before_relaxation": {"source": "a calculated one from the Alexandria database", "space_group": "Pmmn", "origin_choice": 2, "cell": {"a": 4.056, "b": 5.161, "c": 4.474}, "sites": [["Mn", "2a", 0.25, 0.25, 0.1841], ["Mn", "4e", 0.25, 0.5034, 0.6595], ["Ir", "2b", 0.25, 0.75, 0.1646]]}}, "notes_on_the_results": {"notes": ["The values with spin–orbit coupling rest on a further run, with no atom moved and the spins started along c. All the others leave it out. The coupling's change in the states at the Fermi level is only rough, above all near a band's edge, since its tetrahedra aren't corrected for the bands' curvature.", "The hull is built from a list of measured and predicted phases of these elements, in the same method. Most of those were relaxed by a learned potential and then loosely by DFT, which in a few left the potential's cell as it was. Where a further search of such a phase's structure and magnetic order ended lower and lowers the hull, that result counts.", "The crystal lies 21 meV per atom above another structure of this formula, one built by analogy with a form of Re₃Ir, in space group Pm-3m. That structure has a formation energy of −0.363 eV per atom and 13.9 Å³ per atom, and is listed with 4 atoms in its primitive cell. On its own mesh of k-points, that structure's gap is zero in r²SCAN.", "A non-collinear magnetic order, of which none was calculated, is likely to be lower."]}, "run_times": {"relaxation_and_ground_state": ["The learned potential PET-OMat, first guess at the structure, which DFT may not use (8 atoms): 11 s on 4 vCPUs (AMD EPYC).", "r²SCAN single point (8 atoms, 96 k-points, spin-polarised): 2.5 min on 4 vCPUs (AMD EPYC).", "r²SCAN single point, 2 runs (8 atoms, spin-polarised, light settings): 2.4 min (504 k-points) and 2.4 min (480 k-points) on 16 vCPUs (AMD EPYC).", "r²SCAN relaxation, 5 runs (spin-polarised): from 12 s (8 atoms, 336 k-points, 4 steps) to 30 s (16 atoms, 180 k-points, 8 steps) on 16 vCPUs (AMD EPYC), summing to 2.0 min.", "r²SCAN single point, 12 runs (8 atoms, spin-polarised, light settings): from 15 s to 28 s (both of those: 480 k-points) on 4 vCPUs (AMD EPYC), summing to 4.2 min.", "r²SCAN single point, 26 runs (spin-polarised): from 8 s (16 atoms, 180 k-points, light settings) to 21 s (16 atoms, 392 k-points) on 16 vCPUs (AMD EPYC), summing to 5.2 min.", "r²SCAN single point, with its SCF unconverged, 2 runs (8 atoms, spin-polarised, light settings): 3.2 min (480 k-points) and 3.6 min (504 k-points) on 4 vCPUs (AMD EPYC).", "r²SCAN single point with band energies (8 atoms, 784 k-points, bands at 320 k-points, spin-polarised): 19 s on 16 vCPUs (AMD EPYC).", "r²SCAN single point with density of states (8 atoms, 192 k-points, 1,536-point k-mesh for the density of states, spin-polarised): 11 s on 16 vCPUs (AMD EPYC).", "r²SCAN+SOC single point with density of states (8 atoms, 192 k-points, 1,536-point k-mesh for the density of states): 2.0 min on 16 vCPUs (AMD EPYC).", "Together these used 4.8 vCPU-hours."]}}